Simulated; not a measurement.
{"formula": "ScPS4", "space_group": "P-1", "property": "quasiparticle band gap", "method": {"name": "G₀W₀ from r²SCAN, without phonons or spin–orbit coupling", "program": "dft", "known_error": "In our tests on 44 semiconductors without heavy atoms, none an oxide, G₀W₀ from r²SCAN missed the measured band gap by 0.15 eV on average, and was more often too wide."}, "notes": ["Excitons absorb light below this gap: by some tens of meV in a covalent semiconductor, by up to several tenths of an eV in an oxide, and by 1 to 4 eV where molecular ions or separate groups, such as NO₂⁻ or VO₄³⁻, hold them.", "The DFT code gives the quasiparticle levels, and our own scripts extrapolate them in plane waves and k-points and interpolate them onto a denser mesh of k-points.", "Coordinates of k are in the reciprocal axes of the conventional cell."], "values": {"band_gap_eV": 3.33, "gap_type": "indirect", "valence_top_at": "near k = (−0.34, 0.09, 0.15)", "conduction_bottom_at": "near k = (0.08, 0.03, 0.27)", "least_direct_gap_eV": 3.49, "least_direct_gap_at": "Γ", "numerical_error_eV": 0.06, "quasiparticle_weight_at_valence_top": 0.76, "quasiparticle_weight_at_conduction_bottom": 0.76, "gap_between_the_same_states_in_r²SCAN_eV": 2.01, "gap_between_the_same_states_with_bare_exchange_eV": 10.0}, "structure": {"cell": {"a": 6.199, "b": 6.452, "c": 6.679, "alpha": 85.72, "beta": 88.61, "gamma": 81.59}, "sites": [["Sc", "2i", 0.2055, 0.1967, 0.0648], ["P", "2i", 0.3095, 0.7653, 0.8086], ["S", "2i", 0.0836, 0.0285, 0.745], ["S", "2i", 0.1162, 0.5366, 0.7827], ["S", "2i", 0.403, 0.7817, 0.0998], ["S", "2i", 0.4229, 0.2612, 0.3677]], "relaxed_in": "r²SCAN+rVV10", "starting_structure": "a calculated one from the Materials Project"}, "ground_state": {"method": "r²SCAN+rVV10", "program": "dft", "energy_above_hull_meV_per_atom": 0, "band_gap_eV": 1.99, "magnetic_order": "none"}, "notes_on_the_results": {"notes": ["G₀W₀ starts from r²SCAN without rVV10, whose gap on this structure is 2.01 eV.", "On 24 k-points, with the screening and the empty bands cut off at 100 eV, G₀W₀'s gap is an unconverged 3.29 eV. Extrapolating the mesh, from 12 and 24 points, changes that by +0.01 eV. Extrapolating the basis, by runs with harder PAW files and cutoffs of up to 260 eV on a coarser mesh, and by a remainder that is fitted to higher cutoffs in small cells, changes it by +0.03 eV. An edge lies between the mesh's points, where the correction is interpolated. The numerical error is about ±0.06 eV, mostly from the basis."]}, "run_times": {"this_property": ["G₀W₀@r²SCAN quasiparticle energies with their ground state, 4 runs (12 atoms): from 10 s (2 k-points, 638 bands, 100 eV screening cutoff) to 25 s (12 k-points, 638 bands, 100 eV screening cutoff) on 4 vCPUs, summing to 72 s.", "G₀W₀@r²SCAN quasiparticle energies with their ground state, 2 runs (12 atoms): 21 s (24 k-points, 638 bands, 100 eV screening cutoff) and 26 s (2 k-points, 2,548 bands, 260 eV screening cutoff) on 16 vCPUs.", "r²SCAN+rVV10 single point with band energies (12 atoms, 36 k-points, bands at 15 k-points): 10 s on 4 vCPUs (Intel Xeon).", "Together these used 18 vCPU-minutes."]}}